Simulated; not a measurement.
{"formula": "NaZnAs", "space_group": "P4/nmm", "property": "electronic permittivity and Born charges", "method": {"name": "HSE06 perturbation theory, with the ions held, on the structure from r²SCAN", "program": "dft", "known_error": "In our tests of HSE06 on 19 crystals without moments, the electronic permittivity was typically 2% from the measured one, and at worst 35% too low."}, "notes": ["The indices and the reflectance, at normal incidence, hold well below the gap and above the vibrations, and the polarisability is by Clausius and Mossotti's relation. A single permittivity is a mean over directions, and the single index and the reflectance follow from the mean electronic permittivity. The principal indices are listed lowest first, and the birefringence is their spread.", "Tensors have x along a and y in the plane of a and b, and a Born tensor is that of the atom at its site's listed position, with a row for each direction of the field.", "The structure's stability wasn't tested in HSE06."], "caution": "Some of these results are doubtful; see the notes after them.", "structure": {"origin_choice": 2, "cell": {"a": 4.141, "c": 7.053}, "sites": [["Na", "2c", 0.25, 0.25, 0.3512], ["Zn", "2a", 0.75, 0.25, 0], ["As", "2c", 0.25, 0.25, 0.7829]], "relaxed_in": "r²SCAN", "starting_structure": "a calculated one from the Materials Project"}, "values": {"electronic_permittivity": 8.93, "refractive_index": 2.99, "principal_refractive_indices": [2.651, 3.144, 3.144], "birefringence": 0.493, "reflectance_below_the_gap": 0.249, "electronic_polarisability_Å3_per_formula_unit": 10.5, "electronic_permittivity_tensor": [[9.89, 0, 0], [0, 9.89, 0], [0, 0, 7.03]], "born_charges_e": [{"site": "Na", "mean": 1.24, "tensor": [[1.13, 0, 0], [0, 1.13, 0], [0, 0, 1.46]]}, {"site": "Zn", "mean": 1.68, "tensor": [[2.2, 0, 0], [0, 2.2, 0], [0, 0, 0.65]]}, {"site": "As", "mean": -2.92, "tensor": [[-3.33, 0, 0], [0, -3.33, 0], [0, 0, -2.11]]}]}, "ground_state": {"method": "r²SCAN", "program": "dft", "energy_above_hull_meV_per_atom": 0, "magnetic_order": "none"}, "notes_on_the_results": {"notes": ["Where the gap without exact exchange is narrow or closed, as it is here, HSE06's electronic permittivity can be far off.", "The remaining notes are on the crystal's structure and ground state.", "At its size, the gap in r²SCAN is typically 20 to 40% too narrow, by our tests, and can be under half the real one."]}, "run_times": {"this_property": ["HSE06 single point (6 atoms, 64 k-points): 13 s on 16 vCPUs (Intel Xeon).", "HSE06 DFPT permittivity and Born charges with their ground state (6 atoms, 64 k-points, 768-point k-mesh for the field's response in a reduced basis, 2,112-point k-mesh for the sum of the electric susceptibility, 3×3×3 k-mesh for the exact exchange in that response): 10 min on 32 vCPUs (AMD EPYC).", "Together these used 5.5 vCPU-hours."]}}